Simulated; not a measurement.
{"formula": "LaSb3", "space_group": "Pm-3m", "property": "orbital make-up of the electronic states", "method": {"name": "r²SCAN+rVV10, with Löwdin's projections of the states", "program": "our DFT code", "known_error": "In our tests on 61 crystals, our DFT code and VASP agreed within 0.05 eV on a centre and 1 point on a share nine times in ten, but another choice of orbitals often changes a share by 10 to 60% of itself, and typically moves a centre by 0.1 eV, or by 0.3 for an early metal's d and 0.7 for a metal's p."}, "notes": ["Our DFT code projects the states on free atoms' orbitals, made orthogonal by Löwdin's method, and our own script averages over energy, so counts and shares are approximate.", "A shell's centre is the mean energy of the middle 80% of its filled states, over all its element's atoms, and its marks are the means around their 10% and 90% points. Its count includes its share of the bonds, so a formally empty shell has one too.", "Energies are from the Fermi level, and states are counted down to −12 eV, or −17 for La 5d, Sb 5s and Sb 5p. A shell may have gaps between its marks, so its centre is a mean and needn't be a level. Weight in a distant band can pull a mark far out, and the centre too.", "Densities of states are of both spins, and are converged to about 5%, except beside narrow peaks and in dips. Those at the Fermi level are averaged over about 0.1 eV, so beside a steep edge they take in its tail.", "The rest of the states lies in shells that aren't named, such as most elements' outer s, or in no orbital, as between the atoms. Most metals' empty p shells aren't projected on, so their neighbours' counts and shares take in part of that weight.", "The d shell of La is wide enough to take in part of the neighbours' states, so its weight in the filled states and at the Fermi level can be too high.", "The f shell of La is empty in the free atom, so its count is mixed in from other states, and its weight in the filled states and at the Fermi level depends much on the projection.", "These states are calculated without spin–orbit coupling, which would split Sb 5p."], "values": {"filled_shells": {"La 5d": {"electrons_per_atom": 2.2, "centre_eV": null, "lower_mark_eV": null, "upper_mark_eV": -0.7}, "La 4f": {"electrons_per_atom": 0.3, "centre_eV": -1.28, "lower_mark_eV": -4.5, "upper_mark_eV": -0.2}, "Sb 5s": {"electrons_per_atom": 1.7, "centre_eV": -9.15, "lower_mark_eV": -11.1, "upper_mark_eV": -4.2}, "Sb 5p": {"electrons_per_atom": 3.2, "centre_eV": -2.91, "lower_mark_eV": -6.2, "upper_mark_eV": -0.6}}, "states_at_the_fermi_level_per_eV_per_atom": 0.56, "mean_states_per_eV_per_atom_in_ranges_from_the_fermi_level": {"−1.5 to 0 eV": 0.59, "−0.3 to 0 eV": 0.54, "0 to 0.3 eV": 0.52, "0 to 1.5 eV": 0.53}, "shares_at_the_fermi_level_percent": {"Sb 5p": 66, "La 5d": 16, "La 4f": 7, "Sb 5s": 6, "the rest": 4}, "states_at_the_fermi_level_per_eV_per_atom_of_its_element": {"La 5d": 0.36, "La 4f": 0.16, "Sb 5s": 0.045, "Sb 5p": 0.49}}, "structure": {"cell": {"a": 4.812}, "sites": [["La", "1a", 0, 0, 0], ["Sb", "3c", 0, 0.5, 0.5]], "relaxed_in": "r²SCAN+rVV10", "starting_structure": "a calculated one from the Alexandria database"}, "ground_state": {"method": "r²SCAN+rVV10", "program": "our DFT code", "energy_above_hull_meV_per_atom": 109, "magnetic_order": "none"}, "notes_on_the_results": {"notes": ["Part of La 5d lies far down, among the s bands, which pull its lower mark down to −9.4 eV, and can pull its centre too, which comes out at −3.53 eV, so neither is given as a value.", "Within 1.5 eV of the Fermi level the density of states, per eV and atom and averaged over about 0.1 eV, is highest (0.91) at the upper end of that range. Within 1.5 eV of the Fermi level it is lowest (0.37) at −1.05 eV."]}, "run_times": {"this_property": ["Our DFT code, r²SCAN+rVV10 single point with density of states (4 atoms, 8×8×8 k-mesh, 14×14×14 k-mesh for the density of states): 12 s on 4 vCPUs (AMD EPYC)."]}}